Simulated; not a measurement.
{"formula": "Ca3SeS2", "space_group": "P-3m1", "property": "electric field gradients and quadrupole couplings", "method": {"name": "r²SCAN", "program": "dft", "known_error": "In our tests on 74 crystals, 83 quadrupole couplings of various elements lay typically 10% from the measured ones, and within 25% four times in five, though small ones can be far off."}, "notes": ["The gradients are for atoms at rest. Vzz is the tensor's principal value of largest size. A coupling is the size of eQVzz/h, for the isotope's tabulated quadrupole moment Q (Stone, IAEA, INDC(NDS)-0833, 2021). A site's number counts its element's sites in the structure's order.", "The remaining notes are on the crystal's structure and ground state.", "The gap in r²SCAN is typically 20 to 30% too narrow, by our tests."], "values": {"sites": {"Ca1": {"Vzz_1e21_V_per_m2": 0.21, "asymmetry": 0.0, "isotope": "43Ca", "quadrupole_coupling_size_MHz": 0.206, "highest_NQR_line_MHz": 0.044}, "Ca2": {"Vzz_1e21_V_per_m2": -0.079, "asymmetry": 0.0, "isotope": "43Ca", "quadrupole_coupling_size_MHz": 0.078, "highest_NQR_line_MHz": 0.017}, "Se": {"Vzz_1e21_V_per_m2": 2.04, "asymmetry": 0.0}, "S": {"Vzz_1e21_V_per_m2": -0.43, "asymmetry": 0.0, "Vzz_axis": "along c", "isotope": "33S", "quadrupole_coupling_size_MHz": 0.719, "highest_NQR_line_MHz": 0.36}}}, "structure": {"cell": {"a": 4.083, "c": 10.008}, "sites": [["Ca", "1a", 0, 0, 0], ["Ca", "2d", "1/3", "2/3", 0.3255], ["Se", "1b", 0, 0, 0.5], ["S", "2d", "1/3", "2/3", 0.8372]], "relaxed_in": "r²SCAN", "starting_structure": "a calculated one from the Open Quantum Materials Database"}, "ground_state": {"method": "r²SCAN", "program": "dft", "energy_above_hull_meV_per_atom": 7, "magnetic_order": "none"}, "notes_on_the_results": {"notes": ["By Löwdin's projections, S's p orbital along the axis of Vzz holds 1.67 electrons, and the two across it 1.66 each on average. These counts move charge from anions to cations, so they compare only between sites with like neighbours, and to about 0.03 electron. In our tests an imbalance of under 0.2 electron followed the gradient poorly."]}, "run_times": {"this_property": ["r²SCAN single point with electric field gradients (6 atoms, 243 k-points): 6 s on 4 vCPUs (AMD EPYC).", "r²SCAN single point (6 atoms, 243 k-points): 7 s on 4 vCPUs (AMD EPYC).", "Together these used 52 vCPU-seconds."]}}